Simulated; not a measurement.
{"formula": "ScF3", "space_group": "Pm-3m", "property": "surface energy and band edges", "of": {"face": "(1 1 1)", "termination": "half a plane of F, with Sc at 1.16 Å beneath it as cut"}, "method": {"name": "r²SCAN on a slab", "program": "dft"}, "notes": ["The cut leaves half of one plane on each side, and a face that ends in a whole plane can have very different values.", "The cut breaks 10.7 Sc–F (2.02 Å) bonds per nm², for the two new faces together.", "The slab is bare and stoichiometric. A learned potential (PET-OMat) chose its cut and starting positions, from which r²SCAN relaxed it.", "The remaining notes are on the crystal's structure and ground state.", "The gap of a halide in r²SCAN is typically 25 to 35% too narrow, by our tests."], "caution": "Some of these results are doubtful; see the notes after them.", "values": {"surface_energy_J_per_m2": null, "ionisation_energy_eV": null, "electron_affinity_eV": null}, "structure": {"cell": {"a": 4.03}, "sites": [["Sc", "1a", 0, 0, 0], ["F", "3d", 0.5, 0, 0]], "relaxed_in": "r²SCAN", "starting_structure": "a calculated one from the Materials Project", "slab": {"atoms": 56, "thickness_A": 16.3, "surface_cell": {"a": 5.7, "b": 9.87, "gamma": 90.0}}}, "ground_state": {"method": "r²SCAN", "program": "dft", "energy_above_hull_meV_per_atom": 0, "magnetic_order": "none"}, "notes_on_the_results": {"notes": ["More than 3.5 Å below the face, neighbouring atoms move 0.5 Å against each other as the slab relaxes, so it may no longer be a piece of this crystal. So its figures are unreliable, and none is given as a value.", "The remaining notes are on the crystal's structure and ground state.", "The crystal's relaxation began in space group R32 with 4 atoms in the primitive cell, and ended within 0.03 Å of the higher symmetry of space group Pm-3m."], "on_the_method": {"known_error": "None applies, since it gives no value."}}, "run_times": {"this_property": ["The learned potential PET-OMat, first guess at the structure, which DFT may not use (4 atoms): 5 s on 4 vCPUs (AMD EPYC).", "The learned potential PET-OMat, screening and relaxations of candidate slabs, 3 runs (at most 128 atoms): from 39 s (1 face) to 2.9 min (7 faces) on 16 vCPUs, summing to 4.8 min.", "r²SCAN relaxation in a fixed cell, 4 runs (cell with vacuum): from 8 s (32 atoms, 9 k-points, 5 steps) to 56 s (56 atoms, 6 k-points, 12 steps) on 16 vCPUs (Intel Xeon), summing to 92 s.", "r²SCAN relaxation in a fixed cell (20 atoms, 12 k-points, cell with vacuum, 4 steps): 22 s on 4 vCPUs (Intel Xeon).", "r²SCAN single point, 8 runs: from 4 s (4 atoms, 180 k-points) to 23 s (28 atoms, 20 k-points, cell with vacuum) on 4 vCPUs (Intel Xeon), summing to 1.7 min.", "r²SCAN single point, 2 runs (cell with vacuum): 20 s (56 atoms, 12 k-points) and 24 s (48 atoms, 16 k-points) on 16 vCPUs (Intel Xeon).", "r²SCAN single point with band energies, 2 runs (cell with vacuum): 23 s (48 atoms, 16 k-points, bands at 17 k-points) and 43 s (28 atoms, 20 k-points, bands at 33 k-points) on 16 vCPUs (Intel Xeon).", "r²SCAN single point with band energies (4 atoms, 5×5×5 k-mesh, bands at 1 k-point): 3 s on 4 vCPUs (Intel Xeon).", "HSE06 single point with band energies (4 atoms, 5×5×5 k-mesh, bands at 1 k-point): 4 s on 16 vCPUs (Intel Xeon).", "HSE06 single point, 2 runs (9 k-points, cell with vacuum): 17 s (20 atoms) and 22 s (32 atoms) on 16 vCPUs (Intel Xeon).", "Together these used 2.5 vCPU-hours.", "These runs were for 3 cuts of its faces together."]}}